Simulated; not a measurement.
{"formula": "BaCuTeF", "space_group": "P4/nmm", "property": "pair of antisites", "of": {"defect": "two of Ba, Cu and Te on each other's sites", "charge": 0}, "method": {"name": "r²SCAN supercell, relaxed in a fixed cell", "program": "dft", "known_error": "It wasn't checked against measurement; in our tests larger cells changed it by up to 0.52 eV, and may change it by more where the two atoms aren't neighbours or leave their sites."}, "notes": ["Only the neutral defect was calculated, though in a crystal with a gap a charged one may cost less.", "The values leave out spin–orbit coupling.", "The remaining notes are on the crystal's structure and ground state.", "r²SCAN puts Cu's and Ag's filled d levels too high, so such a compound's gap is typically 0.6 to 1.1 eV too narrow, and can close.", "With spin–orbit coupling a gap in r²SCAN is usually too narrow, so it needn't be nearer the real one than the gap without."], "values": {"energy_to_exchange_two_nearby_atoms_eV": null}, "structure": {"origin_choice": 2, "cell": {"a": 4.422, "c": 9.415}, "sites": [["Ba", "2c", 0.25, 0.25, 0.3433], ["Cu", "2a", 0.75, 0.25, 0], ["Te", "2c", 0.25, 0.25, 0.8401], ["F", "2b", 0.75, 0.25, 0.5]], "relaxed_in": "r²SCAN", "starting_structure": "a calculated one from the Materials Project"}, "ground_state": {"method": "r²SCAN", "program": "dft", "energy_above_hull_meV_per_atom": 0, "magnetic_order": "none"}, "notes_on_the_results": {"notes": ["Its energy isn't settled. Of the 27 atoms over 5.2 Å away, it moves 2 by more than the 0.5 Å that is allowed. The largest such move is Cu's 0.53 Å, so the supercell may be too small for it, or the crystal unstable. In a supercell of 64 atoms that repeats every 12.5 Å, the calculation gave 3.89 eV for the exchange of Ba–Cu (5.91 Å). The swap is set against the supercell relaxed without it, which lies 0.04 eV under the undistorted crystal. A lone swap's energy in this crystal may be very different, so nothing here counts as a value. A learned potential (PET-OMat) gave DFT its first guess. Cu–Te (2.67 Å), Ba–Cu (3.92 Å), Ba–Te (3.57 Å) and Ba–Te (4.68 Å) don't count, since on relaxing one of the two atoms goes back to its own site. But the exchange of Cu–Te (2.67 Å) then leaves another defect, with an atom of Cu 1.5 Å from the nearest Cu site. That takes only about 0.8 eV, on the relaxation's k-points and with no further check, so the crystal may disorder more easily than its swap suggests."]}, "run_times": {"this_property": ["The learned potential PET-OMat, relaxations of a supercell with an antisite pair, 2 runs (64 atoms): 79 s (5 defect positions) and 1.7 min (3 defect positions) on 16 vCPUs (AMD EPYC).", "r²SCAN relaxation in a fixed cell, 8 runs (64 atoms, 9 k-points): from 63 s (6 steps) to 3.4 min (10 steps) on 16 vCPUs, summing to 17 min.", "r²SCAN single point, 16 runs (64 atoms): from 28 s to 93 s (both of those: 9 k-points, spin-polarised) on 16 vCPUs (AMD EPYC), summing to 17 min.", "r²SCAN single point (8 atoms, 72 k-points): 7 s on 4 vCPUs (AMD EPYC).", "r²SCAN single point (8 atoms, 128 k-points): 6 s on 4 vCPUs (AMD EPYC).", "Together these used 10 vCPU-hours.", "Its runs, timed or not, include those on the perfect crystal."]}}